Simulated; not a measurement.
{"material": "amorphous Ge₂₉Sb₁₉Se₂₉Te₂₃", "family": "selector and phase-change alloys", "design": {"base": "Te", "second": "Ge", "second_percent": 29, "third": "Se", "third_percent": 29, "fourth": "Sb", "fourth_percent": 19}, "nominal_atomic_percent": {"Ge": 29.0, "Sb": 19.0, "Se": 29.0, "Te": 23.0}, "method": "A learned potential (a NEP) cooled 6 melts of about 100 atoms (starting temperature 1200 K) at 0.7 to 2.1 K/ps, under 0.3 GPa, and another, PET-MAD, annealed them. r²SCAN+rVV10 then relaxed each glass's atoms and volume at 0 K. The melts were cooled under a load, which was chosen to bring six trial glasses near their measured densities. So fast a quench leaves more disorder than a real glass has, and the composition may really crystallise or unmix. The cells were relaxed in r²SCAN+rVV10 at one k-point, without spin, first by VASP and then more tightly by our DFT code, which moved a cell's atoms by up to 0.12 Å. The density, the neighbours, the spectrum and HSE06's levels are our DFT code's, of the cells as it left them. The moduli, the formation energy and any dielectric constant are VASP's, of the cells as VASP had left them. A cell counts as relaxed if no force is over 0.15 eV/Å. A learned potential proposes how the ions follow a strain or a field, and directions in which it slides are pinned. That can leave one cell's modulus a fifth too high. The moduli are Voigt's averages, an upper bound. Neighbours are counted within 0.4 Å of the sum of their covalent radii but not across four-membered rings, and their means are over the atoms. The mean bond length averages each kind of bond's median. The formation energy is from the elements' crystals and molecules, whose runs had their own cutoff and k-meshes, with no correction. The electrons' responses are plain r²SCAN's. The spectrum is our DFT code's, of independent electrons on a 2×2×2 mesh, with the empty bands raised by HSE06's shift. Tauc's line is fitted where α is 100,000 to 400,000 per cm. The index is at 1550 nm, from that spectrum alone. The index leaves out the defects' absorption, below the Tauc gap or under 0.25 eV in r²SCAN. From that cut up to the foot of the range of Tauc's fit, or to 0.2 eV above the cut if that is higher, ε₂ is capped by a curve of Tauc's form, (1 − cut/E)², which is scaled to meet the spectrum there, so that ε₂ falls to zero with no step. That shape is a choice. The index's standard error holds the cut and the cap still. A nearly gapless cell's index can be a fifth from the others'. In plain r²SCAN the mean gap of the cells is 0.52 eV at Γ, but 0.36 eV on the spectrum's mesh, so a gap at Γ can overstate a cell's band gap.", "check_against_measurements": {"summary": "Against measurements on chalcogenide films and glasses, this method's mean error, and its root-mean-square error in a change, were: density 3% low and 4% (32 cases, and 1 with no value); Young's modulus 14% low and 20% (32 cases); index 7% high and 11% (18 cases); dielectric constant κ 4% high and 24% (8 cases, and 2 with no value); Tauc gap 22% low and 29% (27 cases). Over amorphous materials of all sorts, they were 1% high and 2% for 50 bond lengths, and 1% high and 13% for 53 coordination numbers. Between like materials the Tauc gap did no better than predicting no change. There were too few cases to judge dielectric constant κ. No formation energy or thermal conductivity was compared. The check didn't have the cap on the spectrum, or our DFT code's relaxation, spectra and levels, so the errors with those are untested.", "properties": {"density": {"bar": "met", "least_change_taken_as_resolved": "10%"}, "Young's modulus": {"bar": "missed, with an error in a change of 20%, against a bar of 13% and 44% for predicting no change", "least_change_taken_as_resolved": "22%"}, "refractive index": {"bar": "missed, with an error in a change of 11%, against a bar of 3.5% and 22% for predicting no change", "least_change_taken_as_resolved": "13%"}, "mean bond length": {"bar": "missed, with an error in a change of 2.7% among films, against a bar of 2% and 22% for predicting no change", "least_change_taken_as_resolved": "4%"}, "mean coordination number": {"bar": "missed, with an error in a change of 13% (15% among films), against a bar of 10% and 69% for predicting no change", "least_change_taken_as_resolved": "17%"}}, "failed": {"Tauc gap, between like materials": "an error in a change of 29%, against a bar of 9% and 24% for predicting no change"}}, "density_g_per_cm3": {"mean": 5.287, "standard_error": 0.033, "cells": 6}, "youngs_modulus_gpa": null, "refractive_index": {"mean": 4.032, "standard_error": 0.085, "cells": 6}, "static_dielectric_constant": {"mean": 27.8, "standard_error": 2.575, "cells": 3}, "tauc_gap_ev": {"mean": 0.735, "standard_error": 0.051, "cells": 6}, "mean_coordination": {"mean": 2.823, "standard_error": 0.016, "cells": 6}, "mean_bond_length_angstrom": {"mean": 2.633, "standard_error": 0.011, "cells": 6}, "formation_energy_ev_per_atom": {"mean": -0.054, "standard_error": 0.004, "cells": 6}, "reuss_lower_bound_on_youngs_modulus_gpa": null, "neighbours": {"Ge": {"Ge": {"number": 0.529, "median_distance_angstrom": 2.516}, "Sb": {"number": 0.351, "median_distance_angstrom": 2.72}, "Se": {"number": 1.563, "median_distance_angstrom": 2.439}, "Te": {"number": 1.149, "median_distance_angstrom": 2.689}}, "Sb": {"Ge": {"number": 0.535, "median_distance_angstrom": 2.72}, "Sb": {"number": 0.561, "median_distance_angstrom": 2.921}, "Se": {"number": 0.982, "median_distance_angstrom": 2.651}, "Te": {"number": 1.07, "median_distance_angstrom": 2.879}}, "Se": {"Ge": {"number": 1.563, "median_distance_angstrom": 2.439}, "Sb": {"number": 0.644, "median_distance_angstrom": 2.651}}, "Te": {"Ge": {"number": 1.449, "median_distance_angstrom": 2.689}, "Sb": {"number": 0.884, "median_distance_angstrom": 2.879}, "Te": {"number": 0.029, "median_distance_angstrom": 2.95}}}, "spectrum": {"note": "Near and below the gap it includes the defect states that so fast a quench leaves. There one cell's transition can dominate, and so coarse a mesh can exaggerate it.", "photon_energy_ev": [0.2, 0.7, 1.2, 1.7, 2.2, 2.7, 3.2, 3.7], "epsilon_2": [0.0, 1.596, 5.052, 9.247, 12.415, 14.071, 14.578, 14.191]}, "each_cells_hse06_gap_between_levels_at_gamma_ev": [0.712, 0.487, 0.952, 0.926, 0.641, 0.781], "hse06_shift_of_the_spectrum_ev": 0.296, "each_cells_refractive_index": [4.287, 4.11, 3.763, 4.139, 4.084, 3.783], "notes_on_the_results": {"why_null": "Values of youngs_modulus_gpa and reuss_lower_bound_on_youngs_modulus_gpa that aren't known to be sound are left out.", "remarks": ["1 of the 6 melts showed Bragg peaks at first, and ended amorphous only when cooled again, faster.", "Cell 2 gave no response to a field. As VASP had left it, its gap in r²SCAN is under 0.25 eV, which is too narrow for a finite field.", "HSE06's highest filled and lowest empty levels at Γ may be a defect's.", "HSE06's shift is how much further apart it puts the six levels on each side of the gap, on average, than r²SCAN does.", "Tauc's line is fitted to the cells' mean r²SCAN spectrum of independent electrons, raised by HSE06's shift, where α is 100,000 to 400,000 cm⁻¹.", "The cells that have a spectrum have a mean density of 5.287 g/cm³.", "These cells' mean spectrum absorbs at the index's wavelength (α is about 20,000 cm⁻¹, before any cap), so that figure is the real part.", "The index depends on the place and the shape of its cut. With a linear ramp from 0.2 eV below the cut to 0.2 eV above it, in place of the cap, it would be 4.112."]}, "run_times": ["melt and quench on a learned NEP in LAMMPS, and an anneal on PET-MAD-S 1.6, 6 runs (96 to 104 atoms): 826 to 1,225 s each on 4 vCPUs (AMD EPYC).", "r²SCAN+rVV10 relaxation in our DFT code, 6 runs (96 to 104 atoms): 72 to 131 s each on 8 vCPUs (AMD EPYC).", "r²SCAN optical spectrum and HSE06 levels in our DFT code, 6 runs (96 to 104 atoms): 137 to 200 s each on 16 vCPUs (AMD EPYC)."]}